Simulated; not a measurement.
{"formula": "Mg2Ag5Sn2", "space_group": "Amm2", "property": "plasma frequency and Fermi velocity", "method": {"name": "r²SCAN", "program": "The DFT code and BoltzTraP2 26.3.1", "known_error": "In our tests on 28 metals, its plasma frequencies missed the measured ones by 13% in the median and were mostly too high, most of all in the magnets Fe and FeSn, at 1.7 and 2.6 times the measured."}, "notes": ["BoltzTraP2 interpolated the bands from 1358 irreducible k-points. The sums over the Fermi surface are at 300 K, without spin–orbit coupling. The plasma frequency is Drude's, unscreened. All electrons are taken to have one mean free path λ, which isn't calculated. Correlations that make electrons heavier are left out.", "The remaining notes are on the crystal's structure and ground state.", "r²SCAN puts grey tin, the reference for Sn, about 0.1 eV per atom too far below white tin, the metal (against the real difference in Mehl et al., arXiv:2010.07168). So a metal's formation energy can be about 0.1 eV too high for each Sn atom, as our fit to measured intermetallics also finds, with a wide scatter. That changes its energy above the hull only where elemental Sn is a competing phase."], "structure": {"cell": {"a": 8.389, "b": 4.622, "c": 9.292}, "sites": [["Mg", "4c", 0.296, 0, 0], ["Ag", "2a", 0, 0, 0.1346], ["Ag", "4c", 0.1772, 0, 0.7114], ["Ag", "4c", 0.3319, 0, 0.315], ["Sn", "2a", 0, 0, 0.436], ["Sn", "2b", 0.5, 0, 0.6157]], "relaxed_in": "r²SCAN", "starting_structure": "a calculated one from the Alexandria database"}, "values": {"plasma_frequency_eV": 5.55, "rms_fermi_velocity_1e5_m_per_s": 8.59, "resistivity_times_mean_free_path_1e-16_ohm_m2": 14.6, "lowest_plasma_frequency_eV": 5.38, "highest_plasma_frequency_eV": 5.68, "resistivity_times_mean_free_path_along_best_axis_1e-16_ohm_m2": 13.8, "resistivity_times_mean_free_path_along_worst_axis_1e-16_ohm_m2": 16.1}, "ground_state": {"method": "r²SCAN", "program": "dft", "energy_above_hull_meV_per_atom": 108, "magnetic_order": "none"}, "notes_on_the_results": {"notes": ["The plasma frequency is 5.68 eV along b, 5.59 along c and 5.38 along a, with a root mean square of 5.55. On their own k-mesh, these sums have 0.32 states per eV and atom at the Fermi level.", "The resistivity times λ is 13.8 × 10⁻¹⁶ Ω m² along b, 14.1 along c and 16.1 along a, with a harmonic mean of 14.6."]}, "run_times": {"this_property": ["r²SCAN single point with band energies, 8 runs (9 atoms, 320 k-points): from 15 s (bands at 90 k-points) to 44 s (bands at 535 k-points) on 16 vCPUs (AMD EPYC), summing to 3.6 min.", "BoltzTraP2, band interpolation and Boltzmann transport, 4 runs (9 atoms, 5 bands): from 12 s (90 irreducible k-points) to 18 s (1,358 irreducible k-points) on 4 vCPUs (Intel Xeon), summing to 54 s.", "Together these used 61 vCPU-minutes."]}}